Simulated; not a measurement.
{"formula": "FeNiPd", "space_group": "I4mm", "property": "electric field gradients and quadrupole couplings", "method": {"name": "r²SCAN", "program": "our DFT code", "known_error": "In our tests on 74 crystals, none a known magnet or with a U, 83 quadrupole couplings lay typically 10% from the measured ones, but small ones can be far off, and in four salts with nearly degenerate d orbitals Fe's Mössbauer splittings were mostly 1.6 to 3 times too large."}, "notes": ["The gradients are for atoms at rest. Vzz is the tensor's principal value of largest size. A coupling is the size of eQVzz/h, for the isotope's tabulated quadrupole moment Q (Stone, IAEA, INDC(NDS)-0833, 2021).", "The gradient at Pd is what is left of large parts that cancel. In our repeats of gradients over 0.3 × 10²¹ V/m² that passed our other checks, our DFT code's and VASP's sizes differed by over a quarter at 3 of 36 sites of Pd and 12 of 55 of Pt.", "The gradient at Ni is less sure than the known error says. In our repeats of gradients over 0.3 × 10²¹ V/m² that passed our other checks, our DFT code's and VASP's sizes differed by over a quarter at 17 of 48 sites of Ni and 12 of 44 of Ir, against 4% of all others.", "The gradients are those of the magnetic state, whose order, uneven filling of the orbitals or slight distortion can give a site a gradient or an asymmetry that the structure's symmetry forbids. Where it makes a site's atoms differ, the largest is given. An NQR line leaves out the hyperfine field of that order, which would split it.", "The remaining notes are on the crystal's structure and ground state.", "r²SCAN puts the magnetic metals Cr, Fe and Co too low in energy beside many of their compounds, so one that has been made can seem unstable, most of all where that element is among its competing phases.", "r²SCAN can give a metal moments that are too large, or that the real one lacks, and can choose the wrong order."], "caution": "Some of these results are doubtful; see the notes after them.", "structure": {"cell": {"a": 2.657, "c": 10.713}, "sites": [["Fe", "2a", 0, 0, 0], ["Ni", "2a", 0, 0, 0.3495], ["Pd", "2a", 0, 0, 0.6755]], "relaxed_in": "r²SCAN", "starting_structure": "a calculated one from the Alexandria database"}, "values": {"sites": {"Fe": {"Vzz_1e21_V_per_m2": 2.55, "asymmetry": 0.0}, "Ni": {"Vzz_1e21_V_per_m2": 0.07, "asymmetry": 0.0, "Vzz_axis": "along c", "isotope": "61Ni", "quadrupole_coupling_size_MHz": 0.259, "highest_NQR_line_MHz": 0.13}, "Pd": {"Vzz_1e21_V_per_m2": 3.84, "asymmetry": 0.0, "isotope": "105Pd", "quadrupole_coupling_size_MHz": 61.3, "highest_NQR_line_MHz": 18.4}}}, "ground_state": {"method": "r²SCAN", "program": "our DFT code", "energy_above_hull_meV_per_atom": 70, "magnetic_order": "ferromagnetic"}, "notes_on_the_results": {"notes": ["By Löwdin's projections, Ni's d orbitals hold 8.81 electrons, and dxy + dx²−y² − (dxz + dyz)/2 − dz² is 0.00, with z along the axis of Vzz. These counts move charge from anions to cations, so they compare only between sites with like neighbours, and to about 0.03 electron. A positive imbalance makes Vzz more positive, but uneven p orbitals, which aren't counted, often outweigh it.", "At Fe and Pd, a coarser mesh of k-points may change the gradient by up to a quarter, or by 0.04 × 10²¹ V/m² where it is small."]}, "run_times": {"this_property": ["Our DFT code, r²SCAN single point with electric field gradients, 2 runs (3 atoms, spin-polarised): 71 s (30,375 k-points) and 77 s (11,979 k-points) on 16 vCPUs.", "Our DFT code, r²SCAN single point (3 atoms, 6,561 k-points, spin-polarised): 2.1 min on 4 vCPUs (Intel Xeon).", "Together these used 48 vCPU-minutes."]}}